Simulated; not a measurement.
{"subject": "A step of wet etching: the Zn–Se bond of Zn(OH)(H₂O)₂–SeH, attacked in water by water, with 3 further water molecules", "context": "The cluster is a free molecule that stands for one site of ZnSe, with no lattice to hold it. A metal starts with at most four neighbours here, fewer than it has in many solids, and so may react far more easily than its film. Its levels include its uptake of water, which is taken to be fast, so they aren't like for like with a nonmetal's. It can take up only the case's own few waters, which it shares with any second metal, so it may still have too few. The etchant is met in rinses and every aqueous bath. Clusters and etchants are crossed systematically, so this needn't be a workable etch, and one step's rate isn't a film's etch rate.", "cluster_smiles": "[OH][Zn:1](<-[OH2])(<-[OH2])[SeH:2]", "etchant_smiles": "[OH2:3]", "numbered_atoms": "1 is the centre, 2 leaves it, and 3 or an atom like it attacks. Protons on N, O, S and halogens are free to move, so the names are of the starting forms.", "total_charge": 0, "method": {"search": "A learned potential (OrbMol-v2), with a correction for the solvent that we fitted to DFT, searched at random for the complexes, intermediates and saddles, with protons passing directly or by way of the other molecules. It kept only paths on which the named etchant breaks the named bond, though a water may bind the centre too, and which leave the cluster's other bonds whole. So an attack by another of the molecules, on another bond or on a capping group may be faster. Most of that search ran on a quicker network that we taught to copy the potential, which then refined the lowest. A second search tried more of the waters on each metal, and other ways of sharing them and their protons, at the minima and saddles of the likelier paths, and a third did so again at those that then seemed to decide the barrier. DFT converged those that seemed clearly lower, and ωB97M-V chose among them. B3LYP-D4 binds each of a metal's ligands about 10 kJ/mol more weakly than ωB97M-V. That, and its liking for H₃O⁺, were then allowed for in choosing those forms, the paths and the side wells. All structures are closed shells, so no path by way of radicals, or of the solid's own electrons and holes, was searched.", "structures_and_vibrations": "B3LYP-D4 in PySCF, in a C-PCM continuum of water with SMD's radii (but at least 2 Å for metals), then converged the lowest candidates, followed each saddle downhill to both its ends by relaxations in short steps, and gave the vibrations, by differences of its forces. Its basis is def2-SVP on H to F, and def2-TZVP on heavier atoms without the main groups' f functions, with diffuse functions on N, chalcogens and halogens. Every structure, vibration and energy here is from DFT or beyond. ", "energies": "Final energies are single points by PySCF, in the def2-TZVPD basis with density fitting, in SMD's continuum of water at 25 °C, with SMD18's radii for Br and I and at least 2 Å for each metal. Elements past Kr have def2's scalar-relativistic core potentials, and there is no other relativity, no spin–orbit coupling and no counterpoise correction. The second continuum is C-PCM, with 1.2 times the van der Waals radii (1.32 Å for H, and at least 2.4 Å for metals) and no surface tensions. The values in a vacuum are on the same structures. There most ions with two or more negative charges don't bind their last electrons, which only the basis holds in. CCSD(T) is a composite estimate of its basis limit in a vacuum, with ωB97M-V's solvation energy added: Hartree–Fock in quadruple zeta, MP2's correlation extrapolated from triple and quadruple zeta (both by PySCF), and Psi4's DLPNO-CCSD(T) less its local MP2 in triple zeta, with its normal cut-offs, but for a tight one on pairs and looser ones on triples. The bases are jun-cc-pV(n+d)Z for H, B to F and Al to Cl, cc-pwCVnZ for the d block, and aug-cc-pwCVnZ less its highest diffuse shell for the heavier p block, with core potentials from Cu on. The d block's outer cores and the heavier p block's d shells are correlated, and other cores are frozen. On 14 small reactions of ours, the local approximation was 0.014 eV (0.6% of their mean size) from canonical CCSD(T) on average, and at most 0.04 eV (3%), and bound every complex a little too weakly.", "charges_and_bond_orders": "Charges, Wiberg's bond orders (both in intrinsic atomic orbitals) and frontier levels are ωB97M-V's in SMD. Atoms are numbered by their lines in that point's own structure, and angles are in degrees.", "free_energies": "A free energy adds to each method's energy the zero-point and thermal terms of a rigid rotor and harmonic oscillator, with Grimme's free-rotor entropy for soft modes, at 1 mol/L. Each state is the lowest arrangement that was found for it, with no symmetry number or entropy of conformers, so values are for one bond. Changes of conformer and of hydrogen bonds, the moves of protons away from an intermediate's centre or within the reactants' and products' complexes, and a metal's uptake of water are all taken to be fast.", "barriers_and_rates": "The barrier is the largest rise in free energy along the path, from the separate reactants, their complex, or any intermediate that is reached before that rise's top. B3LYP-D4, with estimated thermal terms, judges which minima off the path are so reached. But where such a minimum seemed deep enough to raise the barrier, and its way in lay within about 30 kJ/mol of that top, ωB97M-V at 25 °C settles it for all methods. Every method's barrier is along the path that is lowest by ωB97M-V, which needn't be its own lowest. Rates are Eyring's, with no tunnelling or recrossing. The continuum is that of pure water at 25 °C at every temperature, which is a rough stand-in for a hot or concentrated bath, and its own entropy is counted in the energy. Bringing molecules together costs a gas's entropy here, so a barrier from the separate reactants probably grows too fast with temperature, by roughly 15 kJ/mol in 100 K, and these rates give no reliable activation energy."}, "known_errors": "These calculations missed their check against measurements, in every method. On 31 measured rates of molecules in water, ωB97M-V's barriers are 13 kJ/mol (17%) off on average, which is over a hundredfold in rate. It orders 49 of 53 clearly different pairs of molecules' rates rightly, but its differences are about as far off as the measured ones are large. Against 19 etch rates of Si, Ge and their compounds, each taken as one site's barrier, it's 27 kJ/mol (30%) off, and orders only 16 of 21 clear pairs rightly, so it doesn't predict selectivities. Its 22 activation energies are 30 kJ/mol (51%) too low on average. No molecule tested an oxidation, fluoride's attack on Si, or any bond of Si or Ge but Si–O, and nothing tested HfO₂, ZrO₂, a low-k film or any III–V compound but AlN. For metals, ωB97M-V's barriers are 15 kJ/mol (29%) too low on average for eight exchanges on dissolved Al and Ga. Against nine etch rates of metals' oxides they are 44 (54%) too low, and order only 8 of 14 clear pairs rightly. In our own tests, three new searches in place of the one, with an earlier and less thorough way of following them up, moved 102 barriers by 4 kJ/mol (6%) on average, 13 of them by over 10, and by at most 26. Converging and vibrating the structures again in a triple-zeta basis on every atom moved 21 smaller cases' barriers by 1.2 kJ/mol (1.4%) on average, and by at most 4. The forces leave out the grid's response. Adding it, on a finer grid, moved 34 structures' free energies by 0.3 kJ/mol on average (0.4% of a typical barrier), and by at most 3.", "separate_reactants": {"about": "The zero of every level is the cluster alone at 1 mol/L, and the etchant together with its waters at 13.8 mol/L, which is pure water's 55.3 shared among such clusters, each in the continuum. Its metal has taken up no more water there, so the other levels include any that it then binds.", "cluster": {"centre": "Zn2", "centre's_charge": 1.45, "centre's_neighbours": [{"atoms": "Zn2–Se5", "group": "SeH, which leaves", "length_ang": 2.398, "bond_order": 0.39, "charge": -0.79}, {"atoms": "Zn2–O1", "group": "OH", "length_ang": 1.905, "bond_order": 0.23, "charge": -1.22, "hydrogen_bonds_accepted": 0, "angle_from_the_leaving_atom": 133}, {"atoms": "Zn2–O3", "group": "OH₂", "length_ang": 2.131, "bond_order": 0.09, "charge": -0.81, "hydrogen_bonds_accepted": 0, "angle_from_the_leaving_atom": 108}, {"atoms": "Zn2–O4", "group": "OH₂", "length_ang": 2.133, "bond_order": 0.09, "charge": -0.81, "hydrogen_bonds_accepted": 0, "angle_from_the_leaving_atom": 113}], "highest_filled_eV": -8.636, "lowest_empty_eV": 0.662, "imaginary_modes_counted_as_real_per_cm": ["38i"]}, "etchant_with_its_waters": {"molecules": "4 H₂O", "highest_filled_eV": -11.552}}, "mechanism": "hydrolysis, in which the metal's uptake of water isn't counted as a step of its own", "lowest_path_found": [{"point": "the reactants' complex", "molecules": "SeZnH₆O₃ + 4 H₂O", "free_energy_at_25_C_kJ_per_mol": {"ωB97M-V": -7.9, "PBE0-D3(BJ)": -17.5, "r²SCAN-D4": -19.4, "LC-ωPBE-D3(BJ)": -8.7, "ωB97M-V in C-PCM": -22.8}, "energy_without_thermal_terms_by_ωB97M-V_kJ_per_mol": -69.3, "centre": "Zn2", "centre's_charge": 1.45, "centre's_neighbours": [{"atoms": "Zn2–Se5", "group": "SeH, which leaves", "length_ang": 2.399, "bond_order": 0.39, "charge": -0.79}, {"atoms": "Zn2–O1", "group": "OH₂", "length_ang": 2.119, "bond_order": 0.1, "charge": -0.83, "hydrogen_bonds_accepted": 0, "angle_from_the_leaving_atom": 113}, {"atoms": "Zn2–O4", "group": "OH₂", "length_ang": 2.072, "bond_order": 0.11, "charge": -0.86, "hydrogen_bonds_accepted": 0, "angle_from_the_leaving_atom": 113}, {"atoms": "Zn2–O9", "group": "OH", "length_ang": 1.945, "bond_order": 0.2, "charge": -1.03, "hydrogen_bonds_accepted": 2, "angle_from_the_leaving_atom": 127}]}, {"point": "saddle 1", "what": "Between the two ends of its descents, Zn2–Se5 breaks.", "unstable_mode_per_cm": "56i", "that_mode_mostly_changes": ["Zn2–Se5"], "free_energy_at_25_C_kJ_per_mol": {"ωB97M-V": 42.5, "PBE0-D3(BJ)": 35.3, "r²SCAN-D4": 31.8, "LC-ωPBE-D3(BJ)": 44.7, "ωB97M-V in C-PCM": 37.6}, "energy_without_thermal_terms_by_ωB97M-V_kJ_per_mol": -16.7, "centre": "Zn2", "centre's_charge": 1.54, "centre's_neighbours": [{"atoms": "Zn2–Se5", "group": "SeH, which leaves", "length_ang": 3.366, "bond_order": 0.05, "charge": -0.89}, {"atoms": "Zn2–O1", "group": "OH₂", "length_ang": 2.041, "bond_order": 0.14, "charge": -0.84, "hydrogen_bonds_accepted": 0, "angle_from_the_leaving_atom": 79}, {"atoms": "Zn2–O3", "group": "OH₂", "length_ang": 2.051, "bond_order": 0.14, "charge": -0.82, "hydrogen_bonds_accepted": 0, "angle_from_the_leaving_atom": 68}, {"atoms": "Zn2–O4", "group": "OH₂", "length_ang": 2.053, "bond_order": 0.12, "charge": -0.85, "hydrogen_bonds_accepted": 0, "angle_from_the_leaving_atom": 164}, {"atoms": "Zn2–O9", "group": "OH", "length_ang": 1.915, "bond_order": 0.25, "charge": -1.09, "hydrogen_bonds_accepted": 1, "angle_from_the_leaving_atom": 90}]}, {"point": "the products' complex", "molecules": "ZnH₁₁O₆⁺ + SeH⁻ + H₂O", "free_energy_at_25_C_kJ_per_mol": {"ωB97M-V": 34.2, "PBE0-D3(BJ)": 39.9, "r²SCAN-D4": 26.4, "LC-ωPBE-D3(BJ)": 44.3, "ωB97M-V in C-PCM": 34.4}, "energy_without_thermal_terms_by_ωB97M-V_kJ_per_mol": -19.4, "centre": "Zn2", "centre's_charge": 1.55, "centre's_neighbours": [{"atoms": "Zn2–Se5", "group": "SeH, which leaves", "length_ang": 4.322, "bond_order": 0, "charge": -0.84}, {"atoms": "Zn2–O1", "group": "OH", "length_ang": 1.977, "bond_order": 0.2, "charge": -1.1, "hydrogen_bonds_accepted": 1}, {"atoms": "Zn2–O3", "group": "OH₂", "length_ang": 2.178, "bond_order": 0.1, "charge": -0.83, "hydrogen_bonds_accepted": 0}, {"atoms": "Zn2–O4", "group": "OH₂", "length_ang": 2.206, "bond_order": 0.09, "charge": -0.8, "hydrogen_bonds_accepted": 0}, {"atoms": "Zn2–O6", "group": "OH₂", "length_ang": 2.153, "bond_order": 0.11, "charge": -0.81, "hydrogen_bonds_accepted": 0}, {"atoms": "Zn2–O7", "group": "OH₂", "length_ang": 2.173, "bond_order": 0.1, "charge": -0.81, "hydrogen_bonds_accepted": 0}, {"atoms": "Zn2–O9", "group": "OH₂", "length_ang": 2.216, "bond_order": 0.09, "charge": -0.8, "hydrogen_bonds_accepted": 0}]}], "barrier": {"at_25_C_kJ_per_mol": {"ωB97M-V": 50.5, "PBE0-D3(BJ)": 57.4, "r²SCAN-D4": 51.2, "LC-ωPBE-D3(BJ)": 53.4, "ωB97M-V in C-PCM": 60.4}, "range_over_the_methods_kJ_per_mol": 9.9, "that_range_as_percent_of_ωB97M-V's_barrier": 20, "by_ωB97M-V_it_runs": "from the reactants' complex to saddle 1", "its_parts_by_ωB97M-V_kJ_per_mol": {"energy_in_a_vacuum": 95.8, "the_continuum": -43.2, "zero_point_energy": -3.2, "thermal_enthalpy": -1.4, "minus_T_times_entropy": 2.5}, "the_same_rise_by_the_structures'_B3LYP-D4_kJ_per_mol": 56.8}, "rates": [{"celsius": 25, "barrier_by_ωB97M-V_kJ_per_mol": 50.5, "log10_of_the_rate_per_second_in_pure_water": {"ωB97M-V": 4.0, "PBE0-D3(BJ)": 2.7, "r²SCAN-D4": 3.8, "LC-ωPBE-D3(BJ)": 3.4, "ωB97M-V in C-PCM": 2.2}}, {"celsius": 80, "barrier_by_ωB97M-V_kJ_per_mol": 52.9, "log10_of_the_rate_per_second_in_pure_water": {"ωB97M-V": 5.0, "PBE0-D3(BJ)": 4.6, "r²SCAN-D4": 5.2, "LC-ωPBE-D3(BJ)": 4.7, "ωB97M-V in C-PCM": 3.9}}, {"celsius": 160, "barrier_by_ωB97M-V_kJ_per_mol": 68.1, "log10_of_the_rate_per_second_in_pure_water": {"ωB97M-V": 4.7, "PBE0-D3(BJ)": 5.6, "r²SCAN-D4": 6.0, "LC-ωPBE-D3(BJ)": 4.5, "ωB97M-V in C-PCM": 5.3}}], "net_reaction": {"about": "That bond's reaction with the neutral reagent, between separate molecules in the continuum with no explicit water, each at 1 mol/L but for water, which is pure. Against eight measured equilibria, ωB97M-V's net reactions are 28 kJ/mol (109%) too favourable for the four in which HF replaces a borate's OH, and 6 (47%) off on average for the rest.", "smiles": "O + [OH][Zn](<-[OH2])(<-[OH2])[SeH] >> [OH][Zn]([OH])(<-[OH2])<-[OH2] + [SeH2]", "free_energy_at_25_C_kJ_per_mol": {"ωB97M-V": 62.9, "PBE0-D3(BJ)": 70.3, "r²SCAN-D4": 62.8, "LC-ωPBE-D3(BJ)": 65.1, "CCSD(T)": 62.0, "ωB97M-V in C-PCM": 69.5}, "energy_without_thermal_terms_by_ωB97M-V_kJ_per_mol": 84.9}, "starts_in_the_search": 11039, "series": ["Zn(OH)(H₂O)₂ bound to a chalcogen, in which what changes is the group that leaves", "Zn(OH)(H₂O)₂–SeH with each etchant"], "structures_ang": {"the separate cluster": ["O 2.259 0.227 -0.481", "Zn 0.354 0.201 -0.507", "O -0.163 -1.803 -0.001", "O -0.027 0.871 1.482", "Se -1.268 1.005 -2.080", "H 2.617 0.346 -1.372", "H 0.224 -2.115 0.835", "H -1.119 -1.958 0.085", "H 0.487 1.660 1.720", "H -0.955 1.113 1.643", "H -2.409 0.454 -1.324"], "the reactants' complex": ["O 0.687 -1.679 2.021", "Zn 1.289 -0.786 0.196", "O -1.932 -1.198 1.547", "O -0.438 -1.409 -0.765", "Se 3.285 -1.746 -0.727", "O -1.085 0.331 -2.684", "O 0.450 2.343 -1.725", "O -1.414 1.432 1.643", "O 0.965 1.101 0.541", "H 0.935 -2.614 2.098", "H -1.893 -0.205 1.632", "H -2.768 -1.487 1.940", "H -0.713 -0.790 -1.501", "H -1.168 -1.404 -0.104", "H 4.124 -0.580 -0.396", "H -0.765 0.049 -3.555", "H -0.304 -1.653 2.040", "H 0.709 1.902 -0.857", "H 1.280 2.459 -2.210", "H -0.508 1.100 -2.427", "H -1.924 1.974 1.023", "H -0.498 1.351 1.232", "H 1.687 1.509 1.040"], "saddle 1": ["O 0.494 -1.726 0.391", "Zn -0.729 -0.166 0.875", "O -2.034 -0.970 2.239", "O -1.994 -0.188 -0.742", "Se 0.736 -0.772 3.843", "O -0.872 1.001 -2.818", "O 2.217 -0.819 -1.390", "O 1.273 1.727 -1.337", "O -0.031 1.616 0.902", "H 1.001 -1.963 1.188", "H -1.427 -1.024 3.028", "H -2.766 -0.384 2.497", "H -2.282 -1.075 -1.012", "H -1.612 0.248 -1.564", "H 1.106 -2.180 3.601", "H -1.382 1.767 -3.124", "H 1.174 -1.442 -0.297", "H 1.955 0.136 -1.440", "H 2.066 -1.175 -2.279", "H -0.067 1.377 -2.378", "H 1.804 2.531 -1.428", "H 0.819 1.765 -0.426", "H 0.549 1.716 1.672"], "the products' complex": ["O -0.511 -1.963 -0.330", "Zn 0.061 -0.113 0.070", "O -1.002 0.008 1.967", "O 1.863 -0.818 1.128", "Se 0.077 3.520 -2.271", "O 0.796 1.857 0.534", "O -1.555 0.935 -0.937", "O -1.792 -2.564 1.840", "O 1.296 0.121 -1.754", "H -1.065 -1.994 -1.123", "H -0.434 0.250 2.714", "H -1.271 -3.216 2.333", "H 1.940 -1.784 1.053", "H 1.830 -0.645 2.083", "H 0.995 2.911 -3.254", "H -1.320 -0.916 2.149", "H 0.699 2.439 -0.264", "H -2.005 0.369 -1.585", "H -1.310 -2.442 0.950", "H 1.747 1.851 0.728", "H -1.171 1.683 -1.465", "H 1.106 1.009 -2.115", "H 1.024 -0.497 -2.452"]}, "run_times": ["search by a learned potential (OrbMol-v2) plus a model of solvation, 7 runs (11 to 23 atoms): 84 to 1,254 s each on 16 vCPUs (AMD EPYC).", "convergence of saddles, with the descents to their ends, by B3LYP-D4 in C-PCM water, in PySCF (23 atoms): 508 s on 8 vCPUs (AMD EPYC).", "relaxation of the lowest candidates by B3LYP-D4 in C-PCM water, in PySCF, 3 runs (23 atoms): 191 to 391 s each on 8 vCPUs (AMD EPYC).", "vibrations by B3LYP-D4 in C-PCM water, in PySCF, 4 runs (23 atoms): 582 to 759 s each on 16 vCPUs (AMD EPYC).", "def2-TZVPD single points in PySCF, in four functionals in SMD water, and in ωB97M-V also in C-PCM and a vacuum, 9 runs (3 to 23 atoms): 17 to 908 s each on 4 vCPUs (AMD EPYC, Intel Xeon).", "relaxation of the lowest candidates by B3LYP-D4 in C-PCM water, in PySCF, 5 runs (3 to 12 atoms): 12 to 191 s each on 4 vCPUs (AMD EPYC).", "vibrations by B3LYP-D4 in C-PCM water, in PySCF, 5 runs (3 to 12 atoms): 7 to 327 s each on 4 vCPUs (AMD EPYC, Intel Xeon).", "search by a learned potential (OrbMol-v2) plus a model of solvation, 2 runs (3 atoms): 10 to 13 s each on 4 vCPUs (AMD EPYC)."]}